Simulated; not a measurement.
{"formula": "Ru2Si", "space_group": "Pnma", "property": "orbital make-up of the electronic states", "method": {"name": "r²SCAN, with Löwdin's projections of the states", "program": "our DFT code", "known_error": "In our tests on 61 crystals, our DFT code and VASP agreed within 0.05 eV on a centre and 1 point on a share nine times in ten, but another choice of orbitals often changes a share by 10 to 60% of itself, and typically moves a centre by 0.1 eV, or by 0.3 for an early metal's d and 0.7 for a metal's p."}, "notes": ["Our DFT code projects the states on free atoms' orbitals, made orthogonal by Löwdin's method, and our own script averages over energy, so counts and shares are approximate.", "A shell's centre is the mean energy of the middle 80% of its filled states, over all its element's atoms, and its marks are the means around their 10% and 90% points. Its count includes its share of the bonds, so a formally empty shell has one too.", "Energies are from the Fermi level, and states are counted down to −12 eV, or −17 for Si 3p. A shell may have gaps between its marks, so its centre is a mean and needn't be a level. Weight in a distant band can pull a mark far out, and the centre too.", "Densities of states are of both spins, and are converged to about 5%, except beside narrow peaks and in dips. Those at the Fermi level are averaged over about 0.1 eV, so beside a steep edge they take in its tail.", "The rest of the states lies in shells that aren't named, such as most elements' outer s, or in no orbital, as between the atoms. Most metals' empty p shells aren't projected on, so their neighbours' counts and shares take in part of that weight."], "structure": {"cell": {"a": 5.263, "b": 4.004, "c": 7.394}, "sites": [["Ru", "4c", 0.0142, 0.25, 0.2124], ["Ru", "4c", 0.1671, 0.25, 0.5651], ["Si", "4c", 0.2003, 0.25, 0.9021]], "relaxed_in": "r²SCAN", "starting_structure": "a calculated one from the Materials Project"}, "values": {"filled_shells": {"Ru 4d": {"electrons_per_atom": 7.4, "centre_eV": -2.86, "lower_mark_eV": -5.9, "upper_mark_eV": -0.6}, "Si 3p": {"electrons_per_atom": 2.6, "centre_eV": -4.54, "lower_mark_eV": -6.7, "upper_mark_eV": -1.6}}, "states_at_the_fermi_level_per_eV_per_atom": 0.73, "mean_states_per_eV_per_atom_in_ranges_from_the_fermi_level": {"−1.5 to 0 eV": 1.02, "−0.3 to 0 eV": 0.79, "0 to 0.3 eV": 0.65, "0 to 1.5 eV": 0.6}, "shares_at_the_fermi_level_percent": {"Ru 4d": 89, "Si 3p": 5, "the rest": 6}, "states_at_the_fermi_level_per_eV_per_atom_of_its_element": {"Ru 4d": 0.97, "Si 3p": 0.11}}, "ground_state": {"method": "r²SCAN", "program": "our DFT code", "energy_above_hull_meV_per_atom": 39, "magnetic_order": "none"}, "notes_on_the_results": {"notes": ["Within 1.5 eV of the Fermi level the density of states, per eV and atom and averaged over about 0.1 eV, is highest (1.28) at −1.15 eV. Within 1.5 eV of the Fermi level it is lowest (0.49) at the upper end of that range."]}, "run_times": {"this_property": ["Our DFT code, r²SCAN single point with density of states (12 atoms, 315 k-points, 1,872-point k-mesh for the density of states): 25 s on 16 vCPUs (AMD EPYC)."]}}